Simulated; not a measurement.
{"series": "Interstitial O at the dislocations of 4H-SiC", "what_changes": "the dislocation", "about": "These values are gathered from the members' own records, and the series may have further members that aren't given here. A pair of members is compared in the methods that have both. The methods disagree on it if two put it in opposite orders, each by more than any stated margin, and it's otherwise too close to tell if one is within that margin. Signs are counted likewise. A percentage is null where the mean size is within the margin. Agreement between methods doesn't show that they're right.", "quantities": [{"quantity": "the binding energy at the best place found, with the Fermi level at mid-gap unless a note says otherwise, in eV (positive for attraction)", "methods_and_checks": ["Plane-wave PAW DFT, on periodic arrays of dislocations 1 to 4 nm apart. r²SCAN relaxed the structures, and the other methods are single points. This kind of calculation missed its small check against measurements. In Si, r²SCAN binds neutral O 44% and neutral B 90% more strongly than measured, and neutral Au 53% more weakly, though measurements average over sites. A weaker check of sites, mostly against images of nitride alloys, passed with 9 of 10: in eight cases in GaN, AlN and diamond (four from one experiment) r²SCAN puts the solute on the observed side of the core, as its size alone would, and in GaN it picks the dislocation that gathers more Al, but not the one that gathers more Mg. Binding energies in other hosts, and the charge levels, are unchecked."], "members": [{"member": "basal 30° Shockley partial (C core)", "note": "Its charge is +1 at the core and 0 in the perfect crystal. Its record lists doubts.", "r²SCAN": 3.36, "HSE06": 3.29, "dielectric-dependent r²SCAN hybrid": 3.45}, {"member": "basal 30° Shockley partial (Si core)", "r²SCAN": 2.71, "HSE06": 2.54, "dielectric-dependent r²SCAN hybrid": 2.72}, {"member": "basal 90° Shockley partial (C core; double period)", "note": "Its charge is +1 at the core and 0 in the perfect crystal. Its record lists doubts.", "r²SCAN": 4.78, "HSE06": 4.76, "dielectric-dependent r²SCAN hybrid": 4.92}, {"member": "basal 90° Shockley partial (C core; single period)", "note": "Its charge is +1 at the core and 0 in the perfect crystal. Its record lists doubts.", "r²SCAN": 4.94, "HSE06": 4.93, "dielectric-dependent r²SCAN hybrid": 5.09}, {"member": "basal 90° Shockley partial (Si core; double period)", "r²SCAN": 3.45, "HSE06": 3.31, "dielectric-dependent r²SCAN hybrid": 3.48}, {"member": "basal 90° Shockley partial (Si core; single period)", "note": "Its record lists doubts.", "r²SCAN": 3.73, "HSE06": 3.59, "dielectric-dependent r²SCAN hybrid": 3.8}, {"member": "Frank partial of vacancy type (C core)", "note": "Its record lists doubts.", "r²SCAN": 4.94, "HSE06": 4.74, "dielectric-dependent r²SCAN hybrid": 4.97}, {"member": "Frank partial of vacancy type (Si core)", "note": "Its record lists doubts.", "r²SCAN": 5.75, "HSE06": 5.58, "dielectric-dependent r²SCAN hybrid": 5.8}, {"member": "threading edge (a-type) dislocation", "note": "Its charge is +1 at the core and 0 in the perfect crystal. In r²SCAN the clean cell would itself take up charge at that Fermi level, so the neutral line isn't the true reference there. Its record lists other doubts.", "r²SCAN": 6.57, "HSE06": 6.64, "dielectric-dependent r²SCAN hybrid": 6.75}], "agreement": {"margin": 0.03, "all methods": {"on_each_member's_sign": {"agree": 9, "disagree": 0}, "on_each_pair's_order": {"agree": 33, "disagree": 0, "too_close_to_tell": 3}}, "HSE06 against r²SCAN": {"on_each_member's_sign": {"agree": 9, "disagree": 0}, "on_each_pair's_order": {"agree": 33, "disagree": 0, "too_close_to_tell": 3}, "mean_difference": -0.0944, "mean_absolute_difference_as_percent_of_the_mean_size": 2.5, "mean_absolute_difference_in_changes_between_members_as_percent_of_their_mean_size": 7.2}, "dielectric-dependent r²SCAN hybrid against r²SCAN": {"on_each_member's_sign": {"agree": 9, "disagree": 0}, "on_each_pair's_order": {"agree": 34, "disagree": 0, "too_close_to_tell": 2}, "mean_difference": 0.0833, "mean_absolute_difference_as_percent_of_the_mean_size": 1.9, "mean_absolute_difference_in_changes_between_members_as_percent_of_their_mean_size": 4.9}}}]}